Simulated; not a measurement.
{"formula": "Mn2Pd6Cu", "space_group": "Fmmm", "property": "magnetocrystalline anisotropy and orbital moments", "method": {"name": "r²SCAN with spin–orbit coupling, in the projected form, by second variation, summed by tetrahedra", "program": "dft", "known_error": "On 20 ferromagnetic metals in our tests, given their measured structures and orders, it had the measured easy direction for 16 and the anisotropy constant within a factor of two for 10, but another order can reverse its sign. r²SCAN has no unique form for spins that can tilt. On 60 random magnets with small cells, in the DFT code but with smearing, older PAW data and coarser k-meshes, the spin–orbit part in its multicollinear form, which we trust less, differed from the projected form's by a median of 21%, and had the other sign for 6. In the projected form, second variation came within 10% of self-consistent runs for 56 of the 58 of those that had both."}, "notes": ["The anisotropy is for 0 K, and includes the dipolar energy. We haven't tested the orbital moments against measurements.", "An element's sites are numbered as they come in the structure.", "The remaining notes are on the crystal's structure and ground state.", "r²SCAN can give a metal moments that are too large, or that the real one lacks, and can choose the wrong order."], "caution": "Some of these results are doubtful; see the notes after them.", "values": {"anisotropy_constant_MJ_per_m3": 0.15, "anisotropy_energy_meV_per_magnetic_atom": 0.061, "easy_axis": "a", "hard_axis": "b", "direction_is_clear_of_the_k_point_error": true, "orbital_moments_μB": {"spins along a": {"Mn": 0.018, "Pd2": 0.004}, "spins along c": {"Mn": 0.017, "Pd2": 0.0}}}, "structure": {"cell": {"a": 3.991, "b": 10.982, "c": 11.864}, "sites": [["Mn", "8i", 0, 0, 0.3369], ["Pd", "8h", 0, 0.3405, 0], ["Pd", "16m", 0, 0.1593, 0.1664], ["Cu", "4a", 0, 0, 0]], "relaxed_in": "r²SCAN", "starting_structure": "a calculated one from the Alexandria database"}, "ground_state": {"method": "r²SCAN", "program": "dft", "energy_above_hull_meV_per_atom": 12, "magnetic_order": "antiferromagnetic"}, "notes_on_the_results": {"notes": ["In the calculated order, spins are opposed in all of the Mn–Mn pairs at 2.87 Å and in all at 3.87 Å. The real crystal's pattern can be another.", "Spin–orbit coupling is added to the collinear state by second variation. In r²SCAN the spin moments within atomic spheres are Mn ±4.06, Pd2 ±0.03 μB.", "The easiest direction is a. Spins along c cost 0.061 meV per magnetic atom more, and along b, the hardest, 0.080. The barrier between the first two is K = 0.151 MJ/m³, to within about 0.039 from the k-points and how they are summed.", "In meV per magnetic atom, the energy along c less that along a is made of +0.004 from spin–orbit coupling in second variation with smearing, −0.001 from removing the smearing and +0.058 from the dipolar fields between the atoms (without a sample's shape). Half the change in each element's spin–orbit energy is Mn +0.021, Pd −0.023, Cu +0.012. That splits what two elements cause together equally between them, and would add up to the first part if second order were exact.", "Orbital moments are means over a site's atoms, projected on orthogonalised (Löwdin) atomic orbitals, in second variation, and positive where parallel to the atom's spin.", "The elements' parts nearly cancel, so second variation may be far off a self-consistent result.", "The dipolar part is summed over the spin density of the run without spin–orbit coupling. It leaves out each atom's field on itself, taking an atom to be all the points that lie nearest to it.", "In its projected form, r²SCAN sees the spin density only along the direction that is being tested, so a tilt of the spins away from that direction has no exchange field.", "The finest k-mesh has 3,000 points. The directions' energies are summed on it by tetrahedra, which have no smearing but converge more slowly with the k-mesh. The density, the spin and orbital moments and the elements' shares have a Gaussian smearing of 0.1 eV. The PAW data and the cutoff, of 528 eV, are the defaults of the DFT code.", "The remaining notes are on the crystal's structure and ground state.", "Another structure of this formula, one from Alexandria in space group P4_2/mnm, lies 9 meV per atom below the crystal."]}, "run_times": {"this_property": ["r²SCAN single point (9 atoms, 375 k-points, spin-polarised): 44 s on 4 vCPUs (Intel Xeon).", "NumPy and SciPy, dipolar sum over the spin density: 5 s on 4 vCPUs (Intel Xeon).", "r²SCAN single point with force-theorem magnetic anisotropy, continued from the converged state (9 atoms, 375 k-points, 3,000-point k-mesh for the non-self-consistent bands, spin-polarised): 8.8 min on 4 vCPUs (Intel Xeon).", "Together these used 38 vCPU-minutes."]}}